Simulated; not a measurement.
{"formula": "InAlSe2", "space_group": "Cm", "property": "relaxed structure and formation energy", "method": {"name": "r²SCAN+rVV10", "program": "dft"}, "notes": ["A learned potential took the relaxation's first steps, and DFT finished it. No distortion of lower symmetry was looked for, except any that an order of spins or orbitals brings, so the crystal may be unstable against one.", "The hull is built from a list of measured and predicted phases of these elements, in the same method. Most of those were relaxed by a learned potential and then loosely by DFT, which in a few left the potential's cell as it was.", "A label such as In1 counts that element's sites, in the structure's order.", "The formation energy is relative to fcc In, fcc Al and trigonal Se."], "caution": "Some of these results are doubtful; see the notes after them.", "structure": {"cell": {"a": 17.394, "b": 3.88, "c": 6.425, "beta": 100.97}, "sites": [["In", "2a", 0, 0, 0], ["In", "2a", 0.3792, 0, 0.6662], ["Al", "2a", 0.6186, 0, 0.5983], ["Al", "2a", 0.7558, 0, 0.1714], ["Se", "2a", 0.0427, 0, 0.4647], ["Se", "2a", 0.33, 0, 0.1099], ["Se", "2a", 0.6241, 0, 0.9761], ["Se", "2a", 0.7498, 0, 0.5423]], "relaxed_in": "r²SCAN+rVV10", "before_relaxation": {"source": "a calculated one from the Alexandria database", "space_group": "Cm", "cell": {"a": 17.894, "b": 3.921, "c": 6.541, "beta": 100.2}, "sites": [["In", "2a", 0, 0, 0], ["In", "2a", 0.3715, 0, 0.6574], ["Al", "2a", 0.6169, 0, 0.5976], ["Al", "2a", 0.7513, 0, 0.164], ["Se", "2a", 0.0422, 0, 0.4693], ["Se", "2a", 0.325, 0, 0.1051], ["Se", "2a", 0.6228, 0, 0.972], ["Se", "2a", 0.745, 0, 0.532]]}}, "values": {"formation_energy_eV_per_atom": -0.766, "energy_above_hull_meV_per_atom": 68, "cohesive_energy_eV_per_atom": 3.72, "band_gap_eV": 0.94, "gap_is_direct": false, "least_direct_gap_eV": 1.55, "density_g_per_cm3": 4.68, "volume_Å3_per_atom": 26.61, "magnetic_order": "none", "dimensions_of_bonding": 3, "is_polar": true, "nearest_neighbours_Å": {"Al–Se": 2.38, "In–Se": 2.93}, "neighbours": {"In1": "3 Se (2 at 2.93 and 1 at 2.94 Å) and 2 In at 3.33 Å [InSe₃, with angles of 83 and 90°]", "In2": "4 Se (2 at 2.96, 1 at 3.13 and 1 at 3.51 Å) and 2 In at 3.33 Å [InSe₄, all to one side, with angles of 73, 82, 85 and 151°; 2 more Se at 3.86 Å]", "Al1 and Al2": "4 Se at 2.38 to 2.41 Å [AlSe₄ tetrahedron, angles 106 to 115°]", "Se1": "2 Al at 2.41 Å (107° apart) and 1 In at 2.94 Å", "Se2": "2 Al at 2.40 Å (108° apart) and 2 In at 3.13 and 3.51 Å", "Se3 and Se4": "2 Al at 2.38 to 2.41 Å (112° apart) and 2 In at 2.93 to 2.96 Å"}, "shortest_distances_of_other_pairs_Å": {"Al–Al": 3.88, "In–Al": 3.99}, "lowest_mixture_of_other_formulas": [{"formula": "Al2Se3", "space_group": "Pnma", "share_of_atoms": 0.625, "formation_energy_eV_per_atom": -0.996, "structure_is_by_analogy": true}, {"formula": "InSe", "space_group": "R3m", "share_of_atoms": 0.25, "formation_energy_eV_per_atom": -0.654, "structure_is_from": "the Materials Project"}, {"formula": "In", "share_of_atoms": 0.125}], "energy_above_that_mixture_meV_per_atom": 20}, "notes_on_the_results": {"notes": ["Through its 3 Se, In1 shares corners with 2 In (In–Se–In 83°) and 6 Al. Through its 4 Se, In2 shares edges with 2 Al, and corners with 4 In (In–Se–In 82 to 151°) and 4 Al. Through its 4 Se, Al1 shares corners with 6 In and 4 Al (Al–Se–Al 107 to 112°). Through its 4 Se, Al2 shares edges with 2 In, and corners with 4 In and 4 Al (Al–Se–Al 108 to 112°).", "The crystal lies 68 meV per atom above another structure of this formula, one from OQMD in space group I4/mcm. That structure has a formation energy of −0.835 eV per atom and 25.1 Å³ per atom, and is listed with 8 atoms in its primitive cell. On its own mesh of k-points, that structure's gap is zero in r²SCAN+rVV10.", "The Al₂Se₃ in the mixture lies 5 meV per atom below a measured form, which is in space group Cc (COD 2310488).", "No moments survive from a start with parallel spins.", "The band gap is indirect, from the zone-boundary point k = (1, 0, −0.5) to the zone-boundary point k = (0.5, 0.5, 0). The least direct gap lies at the zone-boundary point k = (1, 0, −0.5). Here k is in the reciprocal axes of the conventional cell.", "At its size, the gap in r²SCAN+rVV10 is typically 20 to 40% too narrow, by our tests, and can be under half the real one."], "on_the_method": {"known_error": "On compounds with a large volume per atom in our tests, it missed measured formation enthalpies by 0.06 eV per atom and volumes by 1.7% on average. Its competing phases and elements may have used any of our builds. Put on one zero, their energies agreed within 0.13 meV per atom in nine of ten, but about one magnetic run in fifty ended in another state."}}, "run_times": {"relaxation_and_ground_state": ["The learned potential PET-MAD, first guess at the structure, which DFT may not use (8 atoms): 10 s on 4 vCPUs (AMD EPYC).", "r²SCAN+rVV10 single point (8 atoms, 48 k-points, spin-polarised): 34 s on 4 vCPUs (Intel Xeon).", "r²SCAN+rVV10 relaxation (8 atoms, 48 k-points, 9 steps): 48 s on 4 vCPUs (Intel Xeon).", "r²SCAN+rVV10 relaxation (8 atoms, 200 k-points, 6 steps): 26 s on 16 vCPUs (Intel Xeon).", "r²SCAN+rVV10 single point with band energies (8 atoms, 48 k-points, bands at 88 k-points): 6 s on 16 vCPUs (AMD EPYC).", "r²SCAN+rVV10 single point with band energies (8 atoms, 48 k-points, bands at 28 k-points): 22 s on 4 vCPUs (Intel Xeon).", "Together these used 16 vCPU-minutes."]}}